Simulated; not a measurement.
{"formula": "Hg2OsCl8", "space_group": "C2/m", "property": "orbital make-up of the electronic states", "method": {"name": "r²SCAN+rVV10, with Löwdin's projections of the states", "program": "our DFT code", "known_error": "In our tests on 61 crystals, our DFT code and VASP agreed within 0.05 eV on a centre and 1 point on a share nine times in ten, but another choice of orbitals often changes a share by 10 to 60% of itself, and typically moves a centre by 0.1 eV, or by 0.3 for an early metal's d and 0.7 for a metal's p."}, "notes": ["Our DFT code projects the states on free atoms' orbitals, made orthogonal by Löwdin's method, and our own script averages over energy, so counts and shares are approximate.", "A shell's centre is the mean energy of the middle 80% of its filled states, over all its element's atoms, and its marks are the means around their 10% and 90% points. Its count includes its share of the bonds, so a formally empty shell has one too.", "Energies are from the valence-band top, and states are counted down to −12 eV, or −17 for Hg 5d and Cl 3p. A shell may have gaps between its marks, so its centre is a mean and needn't be a level. Weight in a distant band can pull a mark far out, and the centre too.", "The shares of the highest filled and the lowest empty state are means over any states that are degenerate with them. Those within 0.3 eV can differ, since a flatter band nearby can outweigh that state.", "The rest of the states lies in shells that aren't named, such as most elements' outer s, or in no orbital, as between the atoms. Most metals' empty p shells aren't projected on, so their neighbours' counts and shares take in part of that weight.", "These states are calculated without spin–orbit coupling, which would split Hg 5d and Os 5d.", "The remaining notes are on the crystal's structure and ground state.", "Without a U, the gap in r²SCAN+rVV10 of a compound with moments on an open d shell can be several times too narrow.", "With spin–orbit coupling a gap in r²SCAN+rVV10 is usually too narrow, so it needn't be nearer the real one than the gap without.", "The magnetic orders were compared without spin–orbit coupling, which is strong on Os, and can change which is lowest.", "r²SCAN+rVV10 can choose the wrong magnetic order, or give one to a crystal that really has none."], "caution": "The crystal's structure or ground state is in some doubt; see the notes after the results.", "structure": {"cell": {"a": 11.342, "b": 8.893, "c": 6.574, "beta": 116.73}, "sites": [["Hg", "4i", 0.3386, 0, 0.4965], ["Os", "2a", 0, 0, 0], ["Cl", "4i", 0.1108, 0, 0.7847], ["Cl", "4i", 0.5557, 0, 0.8059], ["Cl", "8j", 0.1486, 0.1796, 0.2418]], "relaxed_in": "r²SCAN+rVV10", "starting_structure": "a calculated one from the Alexandria database"}, "values": {"filled_shells": {"Hg 5d": {"electrons_per_atom": 9.9, "centre_eV": -5.91, "lower_mark_eV": -6.5, "upper_mark_eV": -4.0}, "Os 5d": {"electrons_per_atom": 6.0, "centre_eV": -2.94, "lower_mark_eV": -5.2, "upper_mark_eV": -0.2}, "Cl 3p": {"electrons_per_atom": 5.4, "centre_eV": -2.59, "lower_mark_eV": -5.3, "upper_mark_eV": -1.0}}, "shares_within_0.3_eV_of_the_valence_band_top_percent": {"Os 5d": 49, "Cl 3p": 46, "the rest": 4}, "shares_within_0.3_eV_of_the_conduction_band_bottom_percent": {"Os 5d": 64, "Cl 3p": 34, "the rest": 2}, "shares_of_the_highest_filled_state_percent": {"Os 5d": 63, "Cl 3p": 27, "Hg 5d": 1, "the rest": 9}, "shares_of_the_lowest_empty_state_percent": {"Os 5d": 63, "Cl 3p": 34, "the rest": 3}}, "ground_state": {"method": "r²SCAN+rVV10", "program": "our DFT code", "energy_above_hull_meV_per_atom": 50, "magnetic_order": "antiferromagnetic"}, "notes_on_the_results": {"notes": ["The remaining notes are on the crystal's structure and ground state.", "The crystal's relaxation moved far from the starting structure.", "By the formula's charges, its Os has four 5d electrons, and in an octahedron spin–orbit coupling usually leaves such an ion with no moment (J = 0). So the real crystal may well have no moments on Os, and no order of them. In our tests K₂OsBr₆ and Ba₂YIrO₆ kept their moments even with the coupling, though both are really non-magnetic (Warzanowski et al., doi:10.1103/PhysRevB.108.125120, 2023; and Hammerath et al., arXiv:1707.06027, 2017)."]}, "run_times": {"this_property": ["Our DFT code, r²SCAN+rVV10 single point with density of states (22 atoms, 48 k-points, 384-point k-mesh for the density of states, spin-polarised): 2.6 min on 16 vCPUs (Intel Xeon)."]}}